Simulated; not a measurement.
{"defect": "interstitial B", "place": "1.4 Å from the electrode's outer plane at interface 1", "stack": "amorphous SiO₂ between Ru(0001) electrodes with 1.1 more O per nm²", "series": ["Interstitial B, in a stack of amorphous SiO₂ between Ru(0001) electrodes with 1.1 more O per nm², by its depth", "Interstitials at interface 1, in a stack of amorphous SiO₂ between Ru(0001) electrodes with 1.1 more O per nm², by the element", "Interstitial B at the interface, for amorphous SiO₂ between electrodes, by the electrode"], "model": "The clean cell has 185 atoms and an area of 95 Å², with sides of 9.8 and 9.8 Å. It repeats the electrode and the oxide with no vacuum, so it's a shorted capacitor with two interfaces, whose outer planes of metal are 21.1 Å apart. The electrode is 5 atomic planes of hcp Ru(0001). It has r²SCAN's lattice. The oxide has 1 O atom beyond its formula for each interface. The learned potential PET-MAD melted the oxide and cooled it over 19 ps to its bulk's density, with springs that kept the electrode whole, the silica fully bonded and the layers from mixing. r²SCAN took the lowest of 2 such stacks, tried 14 local disturbances on it (none of the last round lowered it by over 0.06 eV), and relaxed its atoms and period. A later switch of two bonds lowered it by 0.7 eV, and is included. It is one model, and a real interface has many structures. A barrier comes from a straight line through the oxide's inner potentials, extended towards the metal, though in a glass they can bend. ", "method": "Plane-wave PAW DFT, with waves that fade out about a cutoff of 510 eV and end at 561, a shifted 2×2×1 k-mesh and 0.2 eV of Gaussian smearing, extrapolated to none. The meta-GGA r²SCAN relaxed all the atoms. The screened hybrid HSE06, the meta-GGA LAK and the GGA PBEsol are single points on its structures. Each functional's last run had a search for lower electronic states, and a free spin unless a note says otherwise. A hybrid gives the oxide the widest gap of these, and is the least suited to the metal. The learned potential PET-MAD tried it in 14 voids of this region, and relaxed 28 more starts around the best. r²SCAN relaxed 4 of the resulting forms. Before r²SCAN's lowest form was chosen, another learned potential relaxed 64 distortions of the best so far, which gave no new form to try. The lattice is the clean stack's. Every formation energy includes r²SCAN's step to a 4×4×1 mesh, which is −0.16 eV. The oxide's band edges are its bulk's in the same functional, lined up by the potential at its inner atoms. A glass's lie in the tails of its bands. The cell is neutral, so any charge on the defect comes from the electrodes, whose Fermi level sets it. Every value is for this cell's 10.5 × 10¹³ defects per cm², with no correction to a lone defect. Inside the oxide that density favours smaller charges, lowers a positive defect's levels and raises a negative one's. No value has vibrations or temperature.", "known_errors": "Against 10 measured barriers for electrons, in stacks with stoichiometric interfaces, HSE06 was 1.34 eV off on average (42% of their size), mostly too low. That failed our check, as it did no better between like cases than predicting no change. Against 8 measured barriers for electrons, in stacks with oxidised interfaces, HSE06 was 0.80 eV off on average (25% of their size), mostly too low. That failed our check, as it did no better between like cases than predicting no change. A defect's shift of the barrier had the measured sign in 9 of 9 cases in HSE06, as a median over sites, though 7 of those medians were under 0.1 eV. No formation energy or size of a shift was checked. Where this model's barriers differ from a real gate's, a defect inside the oxide can take another charge there, and its energy differs by about its charge times that. In r²SCAN, doubling the cell's area (at one k-point) lowered the formation energies of charged defects inside the oxide by 0.07 to 0.21 eV in HfO₂ (four cases, averaging 3.5% of their mean size) and by 0.4 to 0.5 eV in SiO₂ (three, 23%). It moved two in amorphous Al₂O₃ by −0.1 and +0.7 eV, the second of which had rebuilt the small cell's glass, and two at an interface by up to 0.06 eV. A harder search, from other random starts, agreed within 0.02 eV in 22 of 23 sampled cases, and lowered one O vacancy in a glass by 1.4 eV (23%). Both used only PET-MAD. Further starts from another learned potential lowered 5 of 50 cases by over 0.1 eV, by a median of 0.4 eV (19%) and up to 4.8, and the method says whether this case had those. No search annealed, so a lower form can still be missed, above all in a glass.", "notes": ["With a free spin HSE06 makes a false magnet of this electrode (0.32 μB on its average atom), so its values here have no spin."], "conventions": "A formation energy exchanges atoms with α-rhombohedral B. A solid element has its r²SCAN structure and no spin. Edges and peaks count from the Fermi level, and the near atoms' places from the defect, with z rising through the oxide from interface 1 to 2. The barrier runs from the Fermi level to the oxide's conduction edge. The bands' shift fades towards a far electrode because the two are shorted. The barrier's shift follows that of the bands back to the nearer interface, and a positive one raises the electrode's effective work function. A peak is one in the density of Kohn–Sham states on the oxide's atoms near the defect, between −5 and +2.8 eV, and isn't a charge transition level. An orbital of both spins that lay wholly on those atoms would count as two states.", "formation_energy_eV": {"HSE06": -1.55, "LAK": -1.09, "r²SCAN": -1.35, "PBEsol": -1.33}, "electron_barrier_of_the_clean_interface_eV": {"HSE06": 3.34, "LAK": 2.76, "r²SCAN": 3.07, "PBEsol": 2.79}, "shift_of_that_barrier_eV": {"HSE06": -0.33, "LAK": -0.34, "r²SCAN": -0.32, "PBEsol": -0.32}, "agreement_of_the_functionals": {"formation_energy": "the same sign in all, with a spread of 0.46 eV, or 35% of its mean size", "shift_of_the_barrier": "the same sign in all, with a spread of 0.02 eV, or 6% of its mean size"}, "relaxed_structure": {"r²SCAN": {"bonds_angstrom": {"B186": {"O165": 1.36, "Ru69": 2.07, "Ru73": 2.19, "Ru70": 2.23}}, "new_bonds_between_host_atoms_angstrom": {"Ru70–O181": 2.17, "Ru74–O181": 2.27}, "broken_bonds_angstrom": {"Ru70–O165": 3.06, "Ru74–O165": 3.88}, "largest_move_of_a_host_atom_angstrom": {"within 5 Å": 1.62, "beyond": 0.19}, "near_atoms_angstrom": {"B186": [0.0, 0.0, 0.0], "O165": [-0.26, -0.41, 1.27], "Ru69": [1.12, 1.01, -1.43], "Ru73": [-1.59, 0.39, -1.46], "Ru70": [0.35, -1.64, -1.47], "Si127": [-0.4, -2.03, 1.51], "O181": [-0.7, -2.75, 0.08], "Ru72": [-0.79, 2.96, -1.49], "O139": [1.01, -2.56, 2.09], "Ru66": [2.99, -0.97, -1.48], "Ru56": [-0.02, -0.08, -3.52], "Ru74": [-2.29, -2.28, -1.46], "O184": [-1.66, -2.37, 2.46], "O113": [-3.12, -0.24, 2.81], "Ru68": [1.84, 3.58, -1.48], "Ru65": [3.72, 1.65, -1.48], "Ru61": [-3.4, 2.28, -1.48]}}}, "other_minima_without_the_electronic_search": {"r²SCAN": [{"eV_higher": 0.23, "bonded_to": "three Ru and one O"}]}, "electrons": {"HSE06": {"oxide_edges_nearest_the_defect_in_the_clean_stack_eV": {"valence": -4.13, "conduction": 3.34}, "those_edges_as_the_layer_of_defects_shifts_them_eV": {"valence": -4.39, "conduction": 3.09}, "peaks_that_it_adds_in_that_gap": "none found", "bader_electrons_gained_by_the_electrode": 0.6, "bader_charges": {"B186": 0.88, "O165": -1.66, "Ru69": -0.08, "Ru73": -0.06, "Ru70": 0.09}, "their_changes_from_the_clean_stack": {"O165": -0.28, "Ru69": -0.04, "Ru73": -0.14, "Ru70": -0.08}, "shift_of_the_oxide's_bands_eV_by_distance_from_that_interface": {"5 Å": -0.25, "8 Å": -0.23, "11 Å": -0.19, "14 Å": -0.12, "17 Å": -0.08}}, "LAK": {"oxide_edges_nearest_the_defect_in_the_clean_stack_eV": {"valence": -3.46, "conduction": 2.76}, "those_edges_as_the_layer_of_defects_shifts_them_eV": {"valence": -3.72, "conduction": 2.5}, "peaks_that_it_adds_in_that_gap": "none found", "bader_electrons_gained_by_the_electrode": 0.52, "bader_charges": {"B186": 0.79, "O165": -1.68, "Ru69": -0.04, "Ru73": -0.03, "Ru70": 0.12}, "their_changes_from_the_clean_stack": {"O165": -0.26, "Ru69": 0.01, "Ru73": -0.1, "Ru70": -0.06}, "spin_on_the_near_atoms_muB": 0.0, "shift_of_the_oxide's_bands_eV_by_distance_from_that_interface": {"5 Å": -0.26, "8 Å": -0.23, "11 Å": -0.19, "14 Å": -0.13, "17 Å": -0.09}}, "r²SCAN": {"oxide_edges_nearest_the_defect_in_the_clean_stack_eV": {"valence": -3.29, "conduction": 3.07}, "those_edges_as_the_layer_of_defects_shifts_them_eV": {"valence": -3.55, "conduction": 2.81}, "peaks_that_it_adds_in_that_gap": "none found", "bader_electrons_gained_by_the_electrode": 0.55, "bader_charges": {"B186": 0.83, "O165": -1.66, "Ru69": -0.06, "Ru73": -0.05, "Ru70": 0.11}, "their_changes_from_the_clean_stack": {"O165": -0.28, "Ru69": -0.02, "Ru73": -0.12, "Ru70": -0.07}, "spin_on_the_near_atoms_muB": 0.0, "shift_of_the_oxide's_bands_eV_by_distance_from_that_interface": {"5 Å": -0.25, "8 Å": -0.22, "11 Å": -0.19, "14 Å": -0.12, "17 Å": -0.08}}, "PBEsol": {"oxide_edges_nearest_the_defect_in_the_clean_stack_eV": {"valence": -2.84, "conduction": 2.79}, "those_edges_as_the_layer_of_defects_shifts_them_eV": {"valence": -3.09, "conduction": 2.54}, "peaks_that_it_adds_in_that_gap": "none found", "bader_electrons_gained_by_the_electrode": 0.53, "bader_charges": {"B186": 0.83, "O165": -1.61, "Ru69": -0.07, "Ru73": -0.05, "Ru70": 0.1}, "their_changes_from_the_clean_stack": {"O165": -0.29, "Ru69": -0.03, "Ru73": -0.13, "Ru70": -0.07}, "spin_on_the_near_atoms_muB": 0.0, "shift_of_the_oxide's_bands_eV_by_distance_from_that_interface": {"5 Å": -0.25, "8 Å": -0.22, "11 Å": -0.18, "14 Å": -0.12, "17 Å": -0.08}}}, "run_times": ["survey of an interstitial's places with the learned potential PET-MAD (186 atoms): 82 s on 16 vCPUs (Intel Xeon).", "search of the defect's forms with the learned potential PET-MAD (186 atoms): 270 s on 16 vCPUs (Intel Xeon).", "relaxation with r²SCAN, 5 runs (185 to 186 atoms): 163 to 356 s each on 16 vCPUs (AMD EPYC, AMD EPYC 9755, Intel Xeon 6975P-C).", "single point with r²SCAN, 4 runs (185 to 186 atoms): 195 to 1,845 s each on 16 vCPUs (AMD EPYC, AMD EPYC 9755, Intel Xeon).", "relaxations with a learned potential, and not DFT (186 atoms): 11 s on one shared H100.", "single point with HSE06 (185 atoms): 1,002 s on one H200.", "single point with HSE06, 2 runs (185 to 186 atoms): 46 to 47 s each on one H100.", "single point with LAK, 2 runs (185 to 186 atoms): 747 to 3,886 s each on 16 vCPUs (AMD EPYC, AMD EPYC 9755).", "single point with PBEsol, 2 runs (185 to 186 atoms): 274 to 827 s each on 16 vCPUs (AMD EPYC, Intel Xeon)."]}